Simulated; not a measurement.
{"formula": "Ho", "space_group": "P6_3/mmc", "property": "relaxed structure and ground state", "method": {"name": "BEEF-vdW", "program": "VASP 6.6.1", "in_general": "The crystal is relaxed with density functional theory in VASP, a plane-wave PAW code, using BEEF-vdW, a nonlocal van der Waals functional that was trained on molecules, solids and surfaces, with spin. DFT starts from a learned potential's guess (PET-MAD or PET-OMat) where that lies near the starting structure, and from the starting structure too where the guess goes far. A few collinear magnetic orders are tried wherever a moment survives, and the relaxation keeps the starting symmetry unless such an order lowers it. All this is at 0 K, for perfectly ordered crystals, without zero-point energy, spin–orbit coupling or a Hubbard U. VASP gives the energies, forces and stresses, and our own optimiser moves the atoms and the cell, with the stress corrected for the finite cutoff.", "caveats": ["Holding 4f in the core can leave false steps in formation energy against La and Lu, which keep it in the valence. We haven't measured them in BEEF-vdW. A frozen 4f shell overstates the lanthanides' contraction. In our r²SCAN tests against measured cells, insulators' volumes were typically 2% too large with Pr or Nd and 1 to 2% too small with Dy to Tm, against 0.5% too large with Y, La or Lu.", "Our PAW files hold the 4f electrons of Ho in the core, as those of a trivalent ion, so its 4f moments and levels are left out unless a method treats that shell by name."]}, "notes": ["Ho is calculated as trivalent, with its 4f electrons held in the core, so their moment and levels are left out.", "Holding 4f in the core can leave false steps in formation energy against La and Lu, which keep it in the valence. We haven't measured them in BEEF-vdW. A frozen 4f shell overstates the lanthanides' contraction. In our r²SCAN tests against measured cells, insulators' volumes were typically 2% too large with Pr or Nd and 1 to 2% too small with Dy to Tm, against 0.5% too large with Y, La or Lu."], "values": {"volume_Å3_per_atom": 31.22, "density_g_per_cm3": 8.77, "formation_energy_eV_per_atom": 0.0, "band_gap_eV": 0.0, "magnetic_order_without_4f_moments": "none"}, "structure": {"cell": {"a": 3.592, "c": 5.587}, "sites": [["Ho", "2c", "1/3", "2/3", 0.25]], "relaxed_in": "BEEF-vdW", "starting_structure": "a measured one from the Crystallography Open Database", "before_relaxation": {"space_group": "P6_3/mmc", "cell": {"a": 3.577, "c": 5.616}, "sites": [["Ho", "2c", "1/3", "2/3", 0.25]]}}, "measured": ["Measured at an unlisted temperature: a = 3.577 Å and c = 5.616 Å (Spedding et al., Acta Crystallographica, 1956; COD 9010994). The relaxed volume is 0.3% larger."], "notes_on_the_results": {"notes": ["Relaxed Ho: space group P6_3/mmc, 2 atoms in the primitive cell, 31.22 Å³ per atom, 8.77 g/cm³", "Neighbours: Ho has 12 Ho (6 at 3.48 and 6 at 3.59 Å) [anticuboctahedron].", "Formation energy: 0.000 eV per atom, from hcp Ho (space group P6_3/mmc).", "Magnetism: no moments. No lower state came from starting with parallel or opposed spins. Ho's 4f moment is left out, since its 4f electrons are held in the core.", "Band gap (BEEF-vdW): none, so it is a metal. The density of states at the Fermi level, averaged over about 0.1 eV, is 1.78 per eV per atom."]}, "run_times": {"this_calculation": ["VASP, BEEF-vdW single point, 7 runs (light settings): from 13 s (2 atoms, 100 k-points, spin-polarised) to 80 s (4 atoms, 378 k-points, spin-polarised) on 16 vCPUs, summing to 4.4 min.", "The learned potential PET-OMat, finite-difference Hessian to precondition DFT's relaxation, 2 runs (2 atoms): 6 to 9 s each on 4 vCPUs (AMD EPYC).", "VASP, BEEF-vdW relaxation, 2 runs (2 atoms, 4 steps): 36 s (847 k-points) and 1.7 min (2,250 k-points) on 16 vCPUs.", "VASP, BEEF-vdW single point with band energies (2 atoms, 847 k-points, bands at 174 k-points): 41 s on 16 vCPUs (AMD EPYC).", "Together these used 2.0 vCPU-hours."]}}